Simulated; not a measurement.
{"reaction": "SbH2Me → SbH + CH4", "what": "Reductive elimination of H–Me from dihydrido(methyl)antimony, in the gas", "ligands": {"Me": "methyl"}, "about": "Each species is calculated as one uncharged molecule in vacuum, in its lowest form found, whatever its form in a real solid, liquid or vapour. Molecules are chosen to fill series, and some have never been made.", "series": ["Reductive elimination of H–Me from MH2Me, in the gas", "Reductive elimination of H–X from SbH2X, in the gas"], "method": {"program": "The DFT code, in Gaussian basis sets, with all electrons and scalar relativity (X2C).", "structures": "Shapes, conformers and spins were searched with the learned potential OrbMol-v2. The lowest few of each spin were then relaxed in PBE0-D3(BJ), which also gave the harmonic vibrations. That used x2c-TZVPPall on C and H, and the energies' basis on other atoms.", "energies": "Single points on those structures, each with a search for lower electronic states, in x2c-TZVPPall (quadruple zeta from K on) with added diffuse functions, and with no counterpoise correction. Open shells are unrestricted, and so is a singlet where that lowers it. Each species has the spin that is lowest in ωB97M-V, which is the main method. ωB97M(2) is a double hybrid.", "CCSD(T)": "On restricted Hartree–Fock orbitals, in x2c-TZVPPall, plus MP2's change on going to x2c-QZVPPall with added diffuse functions. Hf to Hg instead have cc-pwCVTZ-PP and cc-pwCVQZ-PP, with core potentials. The valence is correlated, with any shells just under it, and the rest is frozen. It isn't extrapolated to a complete basis.", "thermal_terms": "An ideal gas at 1 bar, of rigid rotors with PBE0-D3(BJ)'s unscaled harmonic vibrations. The entropy of modes under about 100 cm⁻¹ is damped by Grimme's formula. Only one conformer counts, so entropies and free energies of floppy molecules are rough. All the methods share these terms, and the spin–orbit shift.", "charges_and_bond_orders": "Intrinsic charges and spin populations come from the DFT code's own form of intrinsic atomic orbitals, and bond orders are Wiberg–Mayer indices in similar orbitals.", "spin_orbit_coupling": "Its shift is that of self-consistent two-component PBE0, in a triple-zeta basis with spin–orbit core potentials on heavy atoms. A light degenerate radical has its first-order lowering instead, and a free F, Cl or Br atom has its hydride's shift plus that lowering (an atom's from the DFT code's built-in PBE atom)."}, "check_against_measurements": "This reaction counts as unchecked, as the check had too few cases like it. On 16 measured enthalpies of reductive elimination (of H2, CH4, SiH4 or a halogen, mostly from groups 13 and 14), ωB97M-V is off by a mean of 11 kJ/mol (3.7%), and passes the marks that were set beforehand.", "check_of_the_search": "Of 139 random reactions that were searched again, with 2.5 times the effort and other random starts, 0 of 263 species and 2 of 32 saddles came out over 4 kJ/mol lower. The largest fall in a barrier was 41 kJ/mol (13%). The reaction enthalpies moved by a mean of 0.1 kJ/mol (0.04%). That leaves out 1 whose repeat hadn't ended.", "products_less_reactants": {"enthalpy_at_298_K_kJ_per_mol": {"ωB97M-V": 58.7, "PBE0-D3(BJ)": 63.0, "r²SCAN-D4": 55.9, "ωB97M(2)": 63.0, "CCSD(T)": 57.5}, "agreement": "The 5 values agree on its sign. They span 7 kJ/mol, or 12% of ωB97M-V's.", "its_parts_kJ_per_mol": {"ωB97M-V electronic energy": 58.3, "spin–orbit shift": -4.2, "PBE0-D3(BJ) zero-point energy": -1.3, "heating to 298 K": 5.9}, "PBE0-D3(BJ)_entropy_at_298_K_J_per_mol_K": 114, "ωB97M-V_Gibbs_energy_at_1_bar_kJ_per_mol": {"298 K": 25, "500 K": 2, "700 K": -21}, "D3(BJ)_dispersion's_part_of_PBE0's_value_kJ_per_mol": 6.2}, "barrier": {"path": "One step, in the reactant's spin, in which a hydrogen moves from the centre to the ligand, which leaves. No other mechanism was searched, and one may be faster. No saddle in the product's spin was searched, nor the crossing to it, so the real rate may be higher or lower by powers of ten.", "search": "It's the lowest found in 16 tries with the learned potential OrbMol-v2, refined in PBE0-D3(BJ). It was followed downhill to both sides in PBE0-D3(BJ) too.", "check_against_measurements": "This reaction counts as unchecked, as the check had too few cases like it. A check on 9 measured activation energies (of β-hydride elimination from alkyls of B, Al and Ga, and of the decay of SiH4, Si2H6 and GeH4) missed its marks, as only 5 gave a saddle in PBE0. With ωB97M-V added for such saddles, 9 of the same cases give one, and ωB97M-V is off by a mean of 10 kJ/mol (6.3%), and most on Si2H6, whose saddle lies under its products. Its changes between like molecules are 83% off, and too few are clear for a verdict.", "notes": ["The saddle is a singlet, and leads to products of that spin or to their complex. Reaching the triplet product needs a change of spin, and a saddle in that spin may lie lower."], "from_the_separate_reactants_to_the_saddle_without_tunnelling": {"enthalpy_at_298_K_kJ_per_mol": {"ωB97M-V": 185.7, "PBE0-D3(BJ)": 179.1, "r²SCAN-D4": 176.6, "ωB97M(2)": 186.9, "CCSD(T)": 184.2}, "agreement": "The 5 values agree on its sign. They span 10 kJ/mol, or 6% of ωB97M-V's.", "its_parts_kJ_per_mol": {"ωB97M-V electronic energy": 191.7, "spin–orbit shift": -1.2, "PBE0-D3(BJ) zero-point energy": -4.6, "heating to 298 K": -0.2}, "PBE0-D3(BJ)_entropy_at_298_K_J_per_mol_K": 5, "ωB97M-V_Gibbs_energy_at_1_bar_kJ_per_mol": {"298 K": 184, "500 K": 183, "700 K": 183}, "D3(BJ)_dispersion's_part_of_PBE0's_value_kJ_per_mol": -0.1}, "saddle_in_PBE0-D3(BJ)": {"imaginary_wavenumber_cm⁻¹": 1202, "breaking": [{"bond": "Sb–H", "length_Å": 1.77, "order": 0.63}, {"bond": "Sb–C", "length_Å": 2.427, "order": 0.7}], "forming": [{"bond": "C–H", "length_Å": 1.463, "order": 0.35}], "moving_hydrogen's_intrinsic_charge_e": 0.1, "centre's_intrinsic_charge_e": 0.05, "atoms_Å": "Sb 0.000 0.000 0.000; H 1.477 0.367 0.784; H 0.849 -1.325 -0.810; C 0.569 -2.351 0.194; H -0.416 -2.798 0.109; H 1.275 -2.894 -0.439; H 0.936 -2.347 1.214"}}, "rates": {"method": "Transition-state theory for this one path, with no tunnelling or recrossing. It's capped where the step or its reverse would outrun the collisions of hard spheres 5 Å across. No saddle in the product's spin was searched, nor the crossing to it, so the real rate may be higher or lower by powers of ten. It's the forward rate alone, in the high-pressure limit, so a small molecule at a reactor's pressure can be far slower, and a surface far faster. The rates aren't checked against measurements, and an error of 10 kJ/mol changes one 8-fold at 300 °C. The methods share their entropies, whose error can be tenfold too, and isn't in the spread.", "200 °C": {"log10_of_the_rate_per_s": {"ωB97M-V": -7.2, "PBE0-D3(BJ)": -6.5, "r²SCAN-D4": -6.2, "ωB97M(2)": -7.4, "CCSD(T)": -7.1}, "spread_across_methods_in_powers_of_ten": 1.1, "in_ωB97M-V": {"set_by": "the saddle", "ΔH_kJ_per_mol": 185, "log10_of_the_prefactor_of_exp(−ΔH/RT)_per_s": 13.2}}, "300 °C": {"log10_of_the_rate_per_s": {"ωB97M-V": -3.6, "PBE0-D3(BJ)": -3.0, "r²SCAN-D4": -2.8, "ωB97M(2)": -3.7, "CCSD(T)": -3.5}, "spread_across_methods_in_powers_of_ten": 0.9, "in_ωB97M-V": {"set_by": "the saddle", "ΔH_kJ_per_mol": 184, "log10_of_the_prefactor_of_exp(−ΔH/RT)_per_s": 13.2}}, "400 °C": {"log10_of_the_rate_per_s": {"ωB97M-V": -1.0, "PBE0-D3(BJ)": -0.5, "r²SCAN-D4": -0.3, "ωB97M(2)": -1.1, "CCSD(T)": -0.9}, "spread_across_methods_in_powers_of_ten": 0.8, "in_ωB97M-V": {"set_by": "the saddle", "ΔH_kJ_per_mol": 184, "log10_of_the_prefactor_of_exp(−ΔH/RT)_per_s": 13.2}}}, "species": [{"species": "SbH2Me", "name": "dihydrido(methyl)antimony", "formula": "CH5Sb", "spin": "singlet", "starts_relaxed": {"by the learned potential": 24, "by DFT, until clearly higher": 3}, "in_PBE0-D3(BJ)": {"bonds_to_the_centre": [{"ligand": "H", "count": 2, "distances_Å": {"Sb–H": 1.712}, "bond_order": 0.97, "relaxed_force_constant_N_per_m": 224, "ligand's_intrinsic_charge_e": -0.1}, {"ligand": "Me", "count": 1, "distances_Å": {"Sb–C": 2.161}, "bond_order": 0.98, "relaxed_force_constant_N_per_m": 206, "ligand's_intrinsic_charge_e": -0.21}], "angles_degrees": {"C–Sb–H": [94], "H–Sb–H": [91]}, "centre's_charge_e": {"intrinsic": 0.42, "Bader": 1.0}, "dipole_moment_D": 0.76, "highest_filled_level_eV": -7.03, "orbital_gap_eV": 6.46, "zero_point_energy_kJ_per_mol": 130.3, "entropy_at_298_K_J_per_mol_K": 284, "strongest_harmonic_infrared_bands_[cm⁻¹,km/mol]": [[515, 26], [833, 73], [856, 17], [1950, 364], [3073, 10]], "atoms_Å": "Sb 0.000 0.000 0.000; H 1.606 0.502 0.316; H 0.297 -0.019 -1.686; C 0.435 -2.100 0.266; H -0.404 -2.681 -0.114; H 1.344 -2.380 -0.260; H 0.549 -2.300 1.330"}}, {"species": "SbH", "name": "antimony monohydride", "formula": "HSb", "spin": "triplet", "⟨S²⟩_in_ωB97M-V": 2.005, "spins_tried": ["singlet", "triplet"], "starts_relaxed": {"by the learned potential": 18, "by DFT, until clearly higher": 2}, "in_PBE0-D3(BJ)": {"bonds_to_the_centre": [{"ligand": "H", "count": 1, "distances_Å": {"Sb–H": 1.716}, "bond_order": 0.99, "relaxed_force_constant_N_per_m": 221, "ligand's_intrinsic_charge_e": -0.08}], "centre's_charge_e": {"intrinsic": 0.08, "Bader": 0.33}, "centre's_intrinsic_spin_population": 2.05, "dipole_moment_D": 0.19, "highest_filled_level_eV": -6.46, "orbital_gap_eV": 3.59, "zero_point_energy_kJ_per_mol": 11.6, "entropy_at_298_K_J_per_mol_K": 212, "strongest_harmonic_infrared_bands_[cm⁻¹,km/mol]": [[1936, 176]], "atoms_Å": "Sb 0.000 0.000 0.000; H -1.532 -0.690 0.351"}}, {"species": "CH4", "name": "methane", "formula": "CH4", "smiles": "C", "spin": "singlet"}], "run_times": ["search over shapes, conformers and spins, with the learned potential OrbMol-v2, 3 runs (2 to 7 atoms): 10 to 35 s each on 4 vCPUs (AMD EPYC).", "PBE0-D3(BJ) relaxations and vibrations, in the DFT code, 3 runs (2 to 7 atoms): 7 to 141 s each on 4 vCPUs (AMD EPYC).", "single points in four functionals, with PBE0's charges and bond orders, in the DFT code, 4 runs (2 to 7 atoms): 14 to 81 s each on 4 vCPUs (AMD EPYC).", "PBE0 single points without and with spin–orbit coupling, in the DFT code, 4 runs (2 to 7 atoms): 3 to 9 s each on 4 vCPUs (AMD EPYC).", "CCSD(T) in a triple-zeta basis, and MP2 in a quadruple-zeta one, in the DFT code, 2 runs (7 atoms): 13 to 17 s each on 8 vCPUs (AMD EPYC).", "CCSD(T) in a triple-zeta basis, and MP2 in a quadruple-zeta one, in the DFT code, 2 runs (2 to 5 atoms): 5 to 8 s each on 4 vCPUs (AMD EPYC).", "search for the saddle point, with the learned potential OrbMol-v2 (7 atoms): 71 s on 4 vCPUs (AMD EPYC).", "PBE0-D3(BJ) saddle search and vibrations, in the DFT code (7 atoms): 129 s on 4 vCPUs (AMD EPYC)."]}